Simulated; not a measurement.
{"formula": "Bi2Cu2InO4Se2", "space_group": "I4/mmm", "property": "relaxed structure and formation energy", "method": {"name": "r²SCAN+rVV10", "program": "dft", "known_error": "On layered crystals in our tests, it missed measured formation enthalpies by 0.08 eV per atom and volumes by 1.9% on average. Its competing phases and elements may have used any of our builds. Put on one zero, their energies agreed within 0.13 meV per atom in nine of ten, but about one magnetic run in fifty ended in another state."}, "notes": ["A learned potential took the relaxation's first steps, and DFT finished it. No distortion of lower symmetry was looked for, except any that an order of spins or orbitals brings, so the crystal may be unstable against one.", "The values with spin–orbit coupling rest on a further run, with no atom moved. All the others leave it out. In our tests on four compounds of Pb, formation energies lay 0.12 eV per atom below measured enthalpies on average without the coupling, and 0.03 below with it.", "The hull is built from a list of measured and predicted phases of these elements, in the same method. Most of those were relaxed by a learned potential and then loosely by DFT, which in a few left the potential's cell as it was.", "In our tests the cohesive energies of 22 transition metals missed by 0.4 eV per atom on average, and a compound carries its elements' errors in proportion.", "Without spin–orbit coupling, which lowers free atoms of Tl, Pb, Bi and Po, the cohesive energy is too high.", "The states at the Fermi level are averaged over about 0.1 eV.", "Our list of phases has no other structure of this formula, so none was compared.", "r²SCAN binds monovalent Cu in oxides too weakly against divalent Cu and the metal, by about 0.1 eV for each Cu atom in our test against measurement. So it makes Cu₂O unstable against CuO and Cu, though the real one is stable."], "structure": {"cell": {"a": 3.802, "c": 24.587}, "sites": [["Bi", "4e", 0, 0, 0.4003], ["Cu", "4d", 0, 0.5, 0.25], ["In", "2a", 0, 0, 0], ["O", "8g", 0, 0.5, 0.0534], ["Se", "4e", 0, 0, 0.1881]], "relaxed_in": "r²SCAN+rVV10", "before_relaxation": {"source": "a calculated one from the Alexandria database", "space_group": "I4/mmm", "cell": {"a": 3.859, "c": 25.026}, "sites": [["Bi", "4e", 0, 0, 0.4005], ["Cu", "4d", 0, 0.5, 0.25], ["In", "2a", 0, 0, 0], ["O", "8g", 0, 0.5, 0.0535], ["Se", "4e", 0, 0, 0.1885]]}}, "values": {"formation_energy_eV_per_atom": -1.058, "energy_above_hull_meV_per_atom": 1, "cohesive_energy_eV_per_atom": 4.04, "band_gap_eV": 0.0, "states_at_fermi_level_per_eV_per_atom": 0.19, "unenhanced_sommerfeld_coefficient_mJ_per_K2_per_mol_of_atoms": 0.45, "density_g_per_cm3": 8.24, "volume_Å3_per_atom": 16.16, "magnetic_order": "none", "formation_energy_with_spin_orbit_eV_per_atom": -0.982, "band_gap_with_spin_orbit_eV": 0.0, "states_at_fermi_level_with_spin_orbit_per_eV_per_atom": 0.19, "dimensions_of_bonding": 3, "is_polar": false, "nearest_neighbours_Å": {"Bi–O": 2.22, "In–O": 2.31, "Cu–Se": 2.44}, "neighbours": {"Bi": "4 O at 2.22 Å and 4 Se at 3.46 Å", "Cu": "4 Se at 2.44 Å and 4 Cu at 2.69 Å [CuSe₄ tetrahedron, angles 103 to 113°]", "In": "8 O at 2.31 Å [InO₈ cube]", "O": "2 Bi at 2.22 Å and 2 In at 2.31 Å", "Se": "4 Cu at 2.44 Å and 4 Bi at 3.46 Å"}, "shortest_distances_of_other_pairs_Å": {"Bi–In": 3.64, "Bi–Bi": 3.8, "In–In": 3.8}, "lowest_mixture_of_other_formulas": [{"formula": "BiCuOSe", "space_group": "P4/nmm", "share_of_atoms": 0.582, "formation_energy_eV_per_atom": -0.765, "structure_is_from": "the Materials Project"}, {"formula": "In2O3", "space_group": "Ia-3", "share_of_atoms": 0.227, "formation_energy_eV_per_atom": -1.909, "structure_is_from": "the Materials Project"}, {"formula": "Bi2O2(SeO3)", "space_group": "Aem2", "share_of_atoms": 0.073, "formation_energy_eV_per_atom": -1.257, "structure_is_from": "the Materials Project"}, {"formula": "Bi2CuO4", "space_group": "P4/ncc", "share_of_atoms": 0.064, "formation_energy_eV_per_atom": -1.215, "structure_is_from": "the Materials Project"}, {"formula": "CuSe", "space_group": "P-3m1", "share_of_atoms": 0.054, "formation_energy_eV_per_atom": -0.189, "structure_is_from": "our own calculations"}], "energy_above_that_mixture_meV_per_atom": 1}, "notes_on_the_results": {"notes": ["Through its 4 O and 4 Se, Bi shares faces with 4 Bi, edges with 4 Cu and 4 In, and corners with 4 Bi and 8 Cu. Through its 4 Se, Cu shares edges with 4 Bi and 4 Cu, and corners with 8 Bi and 4 Cu (Cu–Se–Cu 103°). Through its 8 O, In shares edges with 8 Bi and 4 In.", "The strongest bonds, judged by their lengths, form layers, but the longer bonds between those, of which the shortest is Bi–Se at 3.46 Å, add up to enough for the network to count as three-dimensional. They wouldn't if all were about 0.1 Å longer, so calling it three-dimensional says little about how firmly the layers hold.", "The formation energy is relative to rhombohedral Bi, fcc Cu, fcc In, O₂ molecules and trigonal Se.", "No lower state came from starting with parallel or opposed spins.", "Its Fermi level lies about 0.3 eV below a gap of about 0.8 eV, with 1 hole between them for every 11 atoms."]}, "run_times": {"relaxation_and_ground_state": ["The learned potential PET-MAD, first guess at the structure, which DFT may not use (11 atoms): 22 s on 4 vCPUs (AMD EPYC).", "r²SCAN+rVV10 single point, 7 runs (11 atoms): from 9 s (200 k-points, light settings) to 28 s (243 k-points, spin-polarised, light settings) on 4 vCPUs (AMD EPYC), summing to 1.8 min.", "r²SCAN+rVV10 single point, 3 runs (22 atoms, 100 k-points, spin-polarised, light settings): 11 to 13 s each on 16 vCPUs (AMD EPYC), summing to 37 s.", "r²SCAN+rVV10 relaxation, 2 runs (11 atoms): 12 s (200 k-points, 7 steps) and 12 s (484 k-points, 4 steps) on 16 vCPUs (AMD EPYC).", "r²SCAN+rVV10 single point with band energies (11 atoms, 256 k-points, bands at 119 k-points): 11 s on 16 vCPUs (AMD EPYC).", "r²SCAN+rVV10 single point with density of states (11 atoms, 144 k-points, 1,152-point k-mesh for the density of states): 12 s on 16 vCPUs (AMD EPYC).", "r²SCAN+rVV10+SOC single point with density of states (11 atoms, 144 k-points, 1,152-point k-mesh for the density of states): 22 s on 16 vCPUs (AMD EPYC).", "Together these used 37 vCPU-minutes."]}}